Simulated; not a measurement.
{"formula": "TiNb6Pt", "space_group": "Amm2", "property": "optical response and colour of a metal", "method": {"name": "r²SCAN", "program": "dft", "known_error": "In our tests on 21 metals, its reflectance near 633 nm missed the measured one by 4 percentage points in the median, but by 19 to 28 in copper, TiN and AuAl₂, and in an earlier test by 38 in VN."}, "notes": ["The spectrum is that of independent particles, without local fields or spin–orbit coupling. The free electrons' damping isn't calculated, but taken as 0.1 eV. The transitions between bands are smeared by 0.1 eV, and their lifetimes, which would smooth peaks and dips, are left out.", "A reflectance is a flat surface's at normal incidence, and the colour is that of its mirror reflection in daylight. They and ε are means over polarisations. The film is free-standing and has that mean ε, and the sunlight is AM1.5G. The sphere is far smaller than the wavelength, and a value for a range is a mean over photon energy.", "The lowest plasmon is taken as the first energy at which ε₁ rises through zero with an ε₂ under 2, or under 5 if that zero is sharp. The strongest peak of energy loss can lie far higher. Over 8 eV ε₁ often grazes zero, so the plasmon can be many eV wide, and another zero could have counted. Its energy hasn't been tested against measurement."], "values": {"unscreened_plasma_energy_of_free_electrons_eV": 5.09, "least_unscreened_plasma_energy_over_polarisations_eV": 4.72, "polarisation_of_plasmon_and_onset": "along c", "lowest_plasmon_eV": 12.56, "interband_onset_eV": null, "reflectance_percent": {"450 nm": 57, "550 nm": 64, "633 nm": 68, "650 nm": 69}, "permittivity_at_633_nm": {"ε1": -13, "ε2": 26}, "interband_ε2": {"0.5 eV": 124, "0.75 eV": 86, "1 eV": 76, "1.25 eV": 51, "1.5 eV": 38, "2 eV": 25, "3 eV": 16, "5 eV": 13}, "plasmonic_quality_−ε1/ε2_at_633_nm": 0.51, "colour_CIELAB": {"L*": 84, "a*": 1, "b*": 6, "C*": 6}, "sunlight_absorbed_by_an_opaque_piece_percent": 30, "daylight_through_a_10_nm_film_percent": 18, "width_of_hyperbolic_range_eV": 0.0, "absorption_of_a_small_sphere_in_water_um2_per_um3": {"400 to 700 nm": 13, "700 to 1350 nm": 2.7}, "mean_interband_ε2_from_800_to_2500_nm": 71}, "structure": {"cell": {"a": 4.501, "b": 9.433, "c": 6.509}, "sites": [["Ti", "2a", 0, 0, 0], ["Nb", "2a", 0, 0, 0.492], ["Nb", "2b", 0.5, 0, 0.2462], ["Nb", "4d", 0, 0.2494, 0.7473], ["Nb", "4e", 0.5, 0.2488, 0.9973], ["Pt", "2b", 0.5, 0, 0.7508]], "relaxed_in": "r²SCAN", "starting_structure": "a calculated one from the Alexandria database"}, "ground_state": {"method": "r²SCAN", "program": "dft", "energy_above_hull_meV_per_atom": 51, "magnetic_order": "none"}, "notes_on_the_results": {"notes": ["The free electrons' plasma energy is 5.09 eV (4.8 along a, 4.7 along b and 5.7 along c). The plasmon is given for light polarised along c, where the crystal conducts best. With the transitions between bands, the lowest plasmon lies at 12.56 eV, where that polarisation's ε₁ rises through zero and ε₂, with the free electrons' part, is 1.6.", "For light polarised along c, the ε₂ of the transitions between bands is already over 1 at 0.3 eV, the lowest energy that is looked at, so no onset is given. A clear window, in which it stays under 1 just above the plasmon, is looked for only where the plasmon lies under 5 eV.", "At 633 nm, depending on the polarisation, it reflects 69% along a, 67% along b and 70% along c, a contrast of 2 points by the unrounded values.", "The absorption of a small sphere of it in water has no strong, clear peak between 0.5 and 5 eV, but rises to 38 μm² per μm³ by 5 eV. The sphere's plasmon needs ε₁ near −3.5 and a small ε₂."]}, "run_times": {"this_property": ["r²SCAN single point with independent-particle optics (8 atoms, 420 k-points, 210-point k-mesh for the optics, 138 bands, k·p interpolation between the k-points): 92 s on 4 vCPUs (AMD EPYC)."]}}